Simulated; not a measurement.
{"material": "amorphous B₄₉H₂₈C₂₃ at 1.775 g/cm³", "family": "covalent amorphous films", "design": {"base": "B", "second": "C", "second_percent": 23, "third": "H", "third_percent": 28, "fourth": null, "fourth_percent": 0, "packing": 77}, "nominal_atomic_percent": {"B": 49.0, "C": 23.0, "H": 28.0}, "method": "One cell of this glass, which learned potentials quenched from the melt and DFT then relaxed. One cell's values scatter about the glass's. Springs hindered gas molecules from forming while it was hot, and where there is Si they also hinder any O from bonding to C or H. The density is an input. So fast a quench leaves far more dangling bonds than a real film has, and the composition may really crystallise or unmix. VASP then calculated the cells in r²SCAN+rVV10 at one k-point, without spin. A cell counts as relaxed if no force is over 0.15 eV/Å. A learned potential proposes how the ions follow a strain or a field, and directions in which it slides are pinned. That can leave one cell's modulus a fifth too high. The moduli are Voigt's averages, an upper bound. Neighbours are counted within 0.4 Å of the sum of their covalent radii but not across four-membered rings, and their means are over the atoms other than hydrogen. The mean bond length averages each kind of bond's median, and leaves out bonds to hydrogen. The formation energy is from the elements' crystals and molecules, whose runs had their own cutoff and k-meshes, with no correction. The electrons' responses are plain r²SCAN's. The spectrum is of independent electrons on a finer mesh, with the empty bands raised by HSE06's shift. The index is at 633 nm, from ε∞ in a finite field, with that spectrum's dispersion. A defect's absorption can pull a cell's index below √ε∞.", "check_against_measurements": {"summary": "Against measurements on deposited films, at their measured densities, this method's mean error, and its root-mean-square error in a change, were: Young's modulus 15% high and 31% (9 cases, and 4 with no value); index 31% high and 76% (10 cases, and 7 with no value); dielectric constant κ 4% low and 23% (13 cases, and 1 with no value). Over amorphous materials of all sorts, they were 1% high and 2% for 50 bond lengths, and 1% high and 13% for 53 coordination numbers. The index did no better than predicting no change. No formation energy or thermal conductivity was compared.", "properties": {"Young's modulus": {"bar": "missed, with an error in a change of 31%, against a bar of 22% and 143% for predicting no change", "least_change_taken_as_resolved": "37%"}, "dielectric constant κ": {"bar": "missed, with an error in a change of 23%, against a bar of 15% and 40% for predicting no change", "least_change_taken_as_resolved": "27%"}, "mean bond length": {"bar": "missed, with an error in a change of 2.7% among films, against a bar of 2% and 22% for predicting no change", "least_change_taken_as_resolved": "4%"}, "mean coordination number": {"bar": "missed, with an error in a change of 13% (15% among films), against a bar of 10% and 69% for predicting no change", "least_change_taken_as_resolved": "17%"}}, "failed": {"refractive index": "an error in a change of 76%, against a bar of 3.5% and 18% for predicting no change"}}, "atoms_in_the_cell": {"B": 60, "C": 28, "H": 34}, "density_g_per_cm3": 1.775, "youngs_modulus_gpa": 145.704, "mean_coordination": 4.875, "mean_bond_length_angstrom": 1.71, "formation_energy_ev_per_atom": 0.117, "pressure_gpa": 0.27, "refractive_index": 2.509, "bulk_modulus_gpa": 87.948, "shear_modulus_gpa": 59.525, "electronic_dielectric_constant": 5.497, "hse06_gap_between_levels_at_gamma_ev": 1.745, "failures": [], "structure_from_the_learned_potential": {"cubic_cell_side_angstrom": 9.842, "positions_angstrom": {"B": [[5.03, 3.741, 1.872], [8.024, 8.279, 1.25], [9.033, 1.079, 8.329], [7.956, 1.695, 9.583], [4.566, 1.614, 9.715], [3.906, 4.039, 4.258], [0.949, 3.827, 4.073], [8.369, 6.836, 2.241], [9.456, 4.811, 5.239], [9.093, 5.098, 2.121], [9.808, 3.853, 8.849], [2.327, 4.08, 6.337], [8.543, 6.231, 5.705], [6.906, 6.315, 5.021], [3.42, 9.387, 3.768], [8.327, 3.429, 9.748], [2.911, 3.21, 3.167], [2.82, 1.112, 5.94], [6.895, 6.681, 3.336], [1.401, 1.366, 3.983], [5.351, 0.197, 7.528], [7.627, 4.747, 5.247], [4.792, 2.765, 3.375], [0.204, 6.362, 2.768], [8.032, 0.282, 4.29], [8.25, 4.231, 3.561], [0.076, 6.436, 4.62], [9.251, 0.506, 0.102], [0.947, 1.078, 8.923], [1.721, 6.955, 2.338], [0.815, 0.957, 0.915], [6.294, 1.71, 0.357], [1.821, 9.813, 3.212], [3.713, 4.869, 2.756], [8.842, 2.21, 1.278], [3.079, 7.059, 1.118], [6.209, 1.795, 3.319], [1.627, 8.079, 0.922], [0.801, 2.614, 1.653], [7.423, 5.419, 2.351], [1.302, 3.731, 0.327], [0.97, 8.51, 2.502], [1.934, 2.13, 0.376], [0.4, 7.991, 9.542], [6.574, 5.071, 3.813], [3.331, 8.851, 1.034], [3.353, 2.006, 7.329], [7.016, 2.291, 1.817], [1.537, 2.868, 8.664], [3.155, 0.473, 1.981], [9.558, 3.882, 0.972], [8.002, 9.364, 8.701], [8.264, 7.357, 4.332], [9.186, 8.284, 2.87], [7.937, 2.604, 3.19], [2.004, 8.163, 3.823], [6.358, 0.72, 1.832], [6.246, 9.802, 0.092], [8.468, 2.675, 8.212], [0.229, 2.296, 7.706]], "C": [[1.691, 9.655, 1.572], [0.063, 5.04, 3.627], [3.302, 6.801, 8.323], [0.432, 2.401, 6.132], [4.913, 9.39, 6.13], [4.61, 1.482, 8.129], [6.664, 9.062, 1.382], [3.779, 2.91, 1.954], [8.475, 8.835, 4.112], [6.898, 4.04, 9.724], [3.217, 6.339, 2.516], [1.372, 2.686, 3.166], [4.181, 9.166, 2.412], [1.314, 1.296, 5.524], [5.196, 4.375, 3.34], [5.643, 9.272, 2.454], [3.424, 1.824, 0.984], [3.613, 4.712, 5.646], [0.883, 3.813, 5.634], [3.908, 0.263, 5.166], [6.447, 4.857, 8.769], [1.338, 7.379, 5.049], [6.101, 3.25, 0.835], [6.431, 9.296, 8.465], [7.411, 1.597, 4.328], [3.794, 6.425, 9.707], [2.685, 3.36, 7.696], [8.878, 8.724, 9.815]], "H": [[6.071, 6.787, 5.719], [1.985, 4.679, 0.501], [0.918, 0.307, 5.817], [3.121, 7.874, 8.234], [9.282, 2.234, 5.714], [4.026, 6.524, 7.558], [4.483, 4.621, 6.3], [7.139, 5.323, 8.082], [7.152, 3.997, 6.024], [6.262, 8.205, 8.433], [8.667, 6.694, 6.798], [1.561, 0.14, 8.483], [0.519, 7.393, 8.531], [5.4, 5.07, 8.645], [9.788, 4.906, 8.288], [5.372, 2.248, 7.843], [7.691, 2.995, 7.392], [3.416, 3.939, 8.264], [3.532, 5.781, 5.435], [2.069, 6.79, 5.598], [3.822, 5.34, 9.816], [8.663, 0.119, 7.556], [5.805, 9.075, 5.577], [3.781, 9.175, 9.824], [4.841, 6.742, 9.823], [3.866, 6.89, 3.205], [4.484, 1.139, 4.797], [7.312, 2.044, 5.315], [5.955, 7.259, 2.959], [6.032, 9.089, 3.445], [6.785, 5.24, 1.392], [2.362, 6.298, 8.094], [4.468, 8.43, 6.437], [0.963, 8.096, 5.786]]}}, "structure_relaxed_by_dft": {"cubic_cell_side_angstrom": 9.842, "positions_angstrom": {"B": [[5.055, 3.734, 1.901], [8.046, 8.302, 1.293], [9.038, 1.067, 8.315], [7.957, 1.65, 9.518], [4.593, 1.743, 9.749], [3.891, 4.062, 4.29], [0.947, 3.815, 4.088], [8.412, 6.814, 2.373], [9.437, 4.785, 5.243], [9.054, 5.087, 2.091], [9.812, 3.84, 8.84], [2.277, 4.125, 6.333], [8.513, 6.264, 5.683], [6.874, 6.3, 5.031], [3.449, 9.405, 3.799], [8.299, 3.413, 9.7], [2.896, 3.217, 3.232], [2.861, 1.108, 5.986], [6.855, 6.664, 3.35], [1.411, 1.353, 3.986], [5.344, 0.211, 7.581], [7.649, 4.734, 5.257], [4.791, 2.778, 3.4], [0.317, 6.208, 2.66], [8.03, 0.287, 4.323], [8.248, 4.227, 3.557], [0.064, 6.412, 4.645], [9.285, 0.5, 0.125], [0.957, 1.086, 8.91], [1.739, 6.967, 2.326], [0.857, 0.948, 0.869], [6.344, 1.641, 0.348], [1.852, 9.823, 3.207], [3.724, 4.856, 2.718], [8.845, 2.168, 1.236], [3.134, 7.088, 1.109], [6.21, 1.803, 3.343], [1.656, 8.085, 0.904], [0.802, 2.644, 1.644], [7.412, 5.417, 2.34], [1.307, 3.739, 0.321], [0.977, 8.549, 2.47], [1.949, 2.164, 0.402], [0.444, 8.076, 9.524], [6.586, 5.051, 3.826], [3.332, 8.889, 1.043], [3.389, 2.025, 7.332], [7.026, 2.221, 1.833], [1.539, 2.879, 8.64], [3.183, 0.526, 1.952], [9.514, 3.876, 0.935], [7.958, 9.332, 8.719], [8.222, 7.337, 4.262], [9.205, 8.347, 2.848], [7.948, 2.6, 3.192], [1.952, 8.127, 3.8], [6.341, 0.664, 1.793], [6.21, 9.7, 0.138], [8.447, 2.629, 8.178], [0.253, 2.292, 7.709]], "C": [[1.758, 9.654, 1.539], [0.103, 5.038, 3.639], [3.308, 6.799, 8.307], [0.453, 2.37, 6.14], [4.923, 9.38, 6.197], [4.653, 1.529, 8.173], [6.631, 8.973, 1.42], [3.76, 2.965, 2.0], [8.469, 8.847, 4.078], [6.843, 3.987, 9.667], [3.257, 6.357, 2.526], [1.356, 2.682, 3.165], [4.19, 9.185, 2.453], [1.363, 1.294, 5.535], [5.202, 4.365, 3.377], [5.67, 9.26, 2.525], [3.435, 1.875, 1.012], [3.541, 4.792, 5.646], [0.848, 3.804, 5.666], [3.935, 0.236, 5.204], [6.359, 4.794, 8.717], [1.298, 7.388, 5.053], [6.065, 3.182, 0.8], [6.393, 9.257, 8.498], [7.417, 1.614, 4.361], [3.803, 6.426, 9.694], [2.71, 3.385, 7.67], [8.861, 8.716, 9.829]], "H": [[6.013, 6.726, 5.733], [1.999, 4.68, 0.525], [0.968, 0.283, 5.766], [3.1, 7.872, 8.227], [9.307, 2.183, 5.713], [4.038, 6.538, 7.536], [4.405, 4.772, 6.321], [7.037, 5.254, 8.003], [7.127, 4.012, 6.038], [6.233, 8.166, 8.404], [8.66, 6.732, 6.774], [1.595, 0.174, 8.454], [0.595, 7.622, 8.426], [5.308, 5.006, 8.6], [9.779, 4.892, 8.278], [5.383, 2.326, 7.862], [7.684, 2.927, 7.336], [3.417, 4.005, 8.238], [3.435, 5.838, 5.336], [2.017, 6.87, 5.692], [3.815, 5.339, 9.82], [8.674, 0.051, 7.601], [5.851, 9.068, 5.688], [3.808, 9.227, 9.836], [4.861, 6.719, 9.811], [3.938, 6.915, 3.172], [4.538, 1.092, 4.825], [7.355, 2.11, 5.33], [5.914, 7.222, 2.941], [6.049, 9.066, 3.518], [6.759, 5.247, 1.389], [2.374, 6.279, 8.075], [4.501, 8.407, 6.501], [0.864, 8.152, 5.717]]}}, "run_times": ["melt and quenches on learned NEPs in LAMMPS, and an anneal on PET-MAD-S 1.6, 6 runs (122 to 125 atoms): 5,010 to 6,117 s each on 4 vCPUs (AMD EPYC, Intel Xeon).", "r²SCAN+rVV10 relaxation in VASP, 6 runs (122 to 125 atoms): 322 to 1,045 s each on 16 vCPUs (AMD EPYC, Intel Xeon).", "r²SCAN response to a field in VASP, 3 runs (122 to 125 atoms): 443 to 796 s each on 16 vCPUs (AMD EPYC).", "r²SCAN+rVV10 force constants in VASP, with no result, 2 runs: 301 to 605 s each on 16 vCPUs (AMD EPYC, Intel Xeon).", "r²SCAN+rVV10 elastic constants in VASP, with no result, 2 runs: 299 to 592 s each on 16 vCPUs (AMD EPYC).", "HSE06 levels in VASP, 4 runs (122 to 125 atoms): 62 to 99 s each on 16 vCPUs (AMD EPYC, Intel Xeon).", "r²SCAN optical spectrum in VASP, 4 runs (122 to 125 atoms): 214 to 327 s each on 16 vCPUs (AMD EPYC, Intel Xeon).", "r²SCAN+rVV10 force constants in VASP (122 atoms): 728 s on 16 vCPUs (AMD EPYC).", "r²SCAN+rVV10 elastic constants in VASP, 4 runs (122 to 125 atoms): 736 to 1,736 s each on 16 vCPUs (AMD EPYC, Intel Xeon).", "r²SCAN response to a field in VASP, with no result: 72 s on 16 vCPUs (AMD EPYC)."]}